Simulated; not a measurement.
{"material": "GaN with Ca on 25% of the cation sites and Ta on 12.5% of the cation sites, stress-free", "series": ["GaN with 12 X on cation sites and 6 Ta on cation sites, in a cell of 48 formula units, stress-free: the element X changes", "GaN with 12 Ca on cation sites and 6 X on cation sites, in a cell of 48 formula units, stress-free: the element X changes", "GaN with 2n Ca on cation sites and n Ta on cation sites, in a cell of 48 formula units, stress-free: the number n changes"], "method": "Plane-wave PAW DFT in our DFT code, with static nuclei, in a neutral periodic cell of 48 formula units, Ga30Ca12Ta6N48. Structures were searched with the learned potential PET-MAD, which also proposed the steps, and relaxed on r²SCAN+rVV10's forces at the k-point (¼, ¼, ¼). Values in r²SCAN, PBEsol and LDA are each relaxed again in that functional, on its own lattice, and HSE06's are single points on the r²SCAN+rVV10 structures. Energies, gaps and charges are taken on four k-points that include Γ, after a search for lower electronic states, which also tries spin in the main method, and in the others if the gap is narrow. A gap is between the last filled and the first empty level there, a defect's included. The smooth cutoff is centred at 570 eV, or 510 eV in HSE06. The cell's size and c/a are free, and it keeps its hexagonal or cubic shape. The cations are in one fixed quasi-random arrangement. Coordinations are Hoppe's effective ones, with their weighted bond lengths. The layered structure is the wurtzite's own cell, relaxed with each column's mean buckling held at zero, so it needn't be a minimum. Rock salt and zinc blende have a quasi-random arrangement of their own. Two cells' levels are lined up by the mean electrostatic potential at their N atoms. There is no vibrational, surface or interface energy.", "known_errors": ["The checks against measurements give mean differences, for r²SCAN+rVV10 unless another method is named. Our marks were set beforehand. A value's is in brackets, and changes between compositions or stresses have to be within 50% of their size, with 80% going the right way.", "The lattice constant a, against AlScN and GaScN films: 0.8% off on 13 values (mark 1%); the changes are 31% off; 9 of 9 go the right way. This met our marks.", "The ratio c/a, against AlScN, AlBN, GaScN and ZnMgO films: 0.9% off on 20 values (mark 1.5%); the changes are 33% off; 12 of 12 go the right way. This met our marks.", "The HSE06 gap, against AlScN, AlBN, AlYN and ZnMgO films: 12% off on 13 values (mark 10%); the changes are 39% off; 7 of 8 go the right way. This missed our marks.", "The dopant's share past which rock salt is lower than wurtzite, against where it first appears in films: 33% off on 4 values (mark 25%). This missed our marks. It's 49% against 35 to 40% in AlScN, 37% against 58% in ZnMgO, and 19% against 30% in AlCrN.", "Other dopants weren't checked, nor the effects of vacancies or strain.", "VASP's r²SCAN+rVV10 differs by 1% on 7 energies (of 339 meV per formula unit on average).", "In undoped crystals, on 33 energies (of 350 meV per formula unit on average), the differences from the RPA are 3% for r²SCAN+rVV10, 5% for r²SCAN, 9% for PBEsol, 6% for LDA and 4% for HSE06.", "A doped cell's stress-free phases are searched twice, the second time harder. So a lower form may remain.", "Another quasi-random arrangement of the dopants changed 36 energies between phases by 5% on average, and 27 meV per formula unit at most."], "doubts": ["Some of these results are doubtful; see the notes after them."], "energy_over_the_wurtzite_phase_meV_per_formula_unit": {"layered hexagonal (held flat)": {"r²SCAN+rVV10": 215.5, "r²SCAN": 230.0, "PBEsol": 193.3, "LDA": 187.0, "HSE06": 232.8, "methods_agree_on_the_sign": "yes"}, "rock salt": {"r²SCAN+rVV10": 261.8, "PBEsol": 245.6, "LDA": 237.4, "HSE06": 315.2, "methods_agree_on_the_sign": "yes among these, but there is no value in r²SCAN"}, "zinc blende": {"r²SCAN+rVV10": 40.8, "r²SCAN": 43.2, "PBEsol": 41.3, "LDA": 40.7, "HSE06": 49.1, "methods_agree_on_the_sign": "yes"}}, "lowest_of_these": {"r²SCAN+rVV10": "wurtzite", "r²SCAN": "wurtzite", "PBEsol": "wurtzite", "LDA": "wurtzite", "HSE06": "wurtzite"}, "changes": {"from": "GaN, stress-free", "the layered hexagonal (held flat) phase's energy over the wurtzite phase's, in meV per formula unit": {"r²SCAN+rVV10": -274.7, "r²SCAN": -265.4, "PBEsol": -274.8, "LDA": -300.0, "HSE06": -256.9, "methods_agree_on_the_sign": "yes"}, "the rock salt phase's energy over the wurtzite phase's, in meV per formula unit": {"r²SCAN+rVV10": -629.5, "PBEsol": -614.9, "LDA": -643.2, "HSE06": -639.9, "methods_agree_on_the_sign": "yes among these, but there is no value in r²SCAN"}, "the zinc blende phase's energy over the wurtzite phase's, in meV per formula unit": {"r²SCAN+rVV10": 27.1, "r²SCAN": 29.2, "PBEsol": 29.7, "LDA": 29.9, "HSE06": 30.2, "methods_agree_on_the_sign": "yes"}, "the wurtzite phase's gap, in eV": {"r²SCAN+rVV10": -0.86, "r²SCAN": -0.84, "PBEsol": -0.75, "LDA": -0.84, "HSE06": -0.92, "methods_agree_on_the_sign": "yes"}, "the wurtzite phase's last filled and first empty levels, in eV": {"HSE06": [0.33, -0.59]}}, "phases": {"wurtzite": {"search": "PET-MAD relaxed 51 starts, of which 51 kept this phase, and r²SCAN+rVV10 refined 2.", "r²SCAN+rVV10": {"a_A": 3.354, "c_A": 5.404, "c_over_a": 1.611, "mean_u": 0.3838, "least_and_most_buckling_of_a_column_A": [-0.01, 0.83], "volume_per_cation_site_A3": 26.33, "by_element": {"Ga": {"coordination": 3.7, "bond_A": 1.958, "bader_charge_e": 1.62}, "Ta": {"coordination": 3.9, "bond_A": 1.952, "bader_charge_e": 2.47}, "Ca": {"coordination": 4.0, "bond_A": 2.27, "bader_charge_e": 1.45}, "N": {"coordination": 3.4, "bond_A": 1.987, "bader_charge_e": -1.68}}}, "r²SCAN": {"a_A": 3.362, "c_A": 5.43}, "PBEsol": {"a_A": 3.357, "c_A": 5.401}, "LDA": {"a_A": 3.326, "c_A": 5.338}, "gap_eV": {"r²SCAN+rVV10": 1.51, "r²SCAN": 1.52, "PBEsol": 1.14, "LDA": 1.29, "HSE06": 2.34}}, "layered hexagonal (held flat)": {"r²SCAN+rVV10": {"a_A": 3.549, "c_A": 4.586, "c_over_a": 1.292, "mean_u": 0.5, "least_and_most_buckling_of_a_column_A": [0.0, 0.0], "volume_per_cation_site_A3": 25.01, "by_element": {"Ga": {"coordination": 3.9, "bond_A": 2.005, "bader_charge_e": 1.64}, "Ta": {"coordination": 4.2, "bond_A": 2.004, "bader_charge_e": 2.51}, "Ca": {"coordination": 4.8, "bond_A": 2.291, "bader_charge_e": 1.43}, "N": {"coordination": 3.8, "bond_A": 2.043, "bader_charge_e": -1.69}}}, "r²SCAN": {"a_A": 3.556, "c_A": 4.607}, "PBEsol": {"a_A": 3.555, "c_A": 4.57}, "LDA": {"a_A": 3.52, "c_A": 4.527}, "gap_eV": {"r²SCAN+rVV10": 1.61, "r²SCAN": 1.61, "PBEsol": 1.24, "LDA": 1.32, "HSE06": 2.37}, "last_filled_and_first_empty_levels'_shifts_from_the_wurtzite_phase_eV": {"HSE06": [-0.14, -0.1]}}, "rock salt": {"search": "PET-MAD relaxed 67 starts, of which 48 kept this phase, and r²SCAN+rVV10 refined 6.", "r²SCAN+rVV10": {"a_A": 4.521, "volume_per_cation_site_A3": 23.1, "by_element": {"Ga": {"coordination": 4.2, "bond_A": 2.029, "bader_charge_e": 1.61}, "Ta": {"coordination": 5.1, "bond_A": 2.065, "bader_charge_e": 2.6}, "Ca": {"coordination": 5.5, "bond_A": 2.419, "bader_charge_e": 1.46}, "N": {"coordination": 3.9, "bond_A": 2.067, "bader_charge_e": -1.7}}}, "PBEsol": {"a_A": 4.519}, "LDA": {"a_A": 4.473}, "gap_eV": {"r²SCAN+rVV10": 1.73, "PBEsol": 1.33, "LDA": 1.48, "HSE06": 2.53}, "last_filled_and_first_empty_levels'_shifts_from_the_wurtzite_phase_eV": {"HSE06": [-0.11, 0.08]}}, "zinc blende": {"search": "PET-MAD relaxed 51 starts, of which 51 kept this phase, and r²SCAN+rVV10 refined 2.", "r²SCAN+rVV10": {"a_A": 4.712, "volume_per_cation_site_A3": 26.16, "by_element": {"Ga": {"coordination": 3.8, "bond_A": 1.959, "bader_charge_e": 1.61}, "Ta": {"coordination": 3.8, "bond_A": 1.946, "bader_charge_e": 2.44}, "Ca": {"coordination": 3.9, "bond_A": 2.295, "bader_charge_e": 1.45}, "N": {"coordination": 3.3, "bond_A": 1.981, "bader_charge_e": -1.67}}}, "r²SCAN": {"a_A": 4.725}, "PBEsol": {"a_A": 4.715}, "LDA": {"a_A": 4.668}, "gap_eV": {"r²SCAN+rVV10": 1.41, "r²SCAN": 1.41, "PBEsol": 1.06, "LDA": 1.17, "HSE06": 2.15}, "last_filled_and_first_empty_levels'_shifts_from_the_wurtzite_phase_eV": {"HSE06": [0.0, -0.19]}}}, "r²SCAN+rVV10_structure_of_the_wurtzite_phase": {"cell_A": [[10.063, 0.0, 0.0], [0.0, 11.619, 0.0], [0.0, 0.0, 10.807]], "fractional_positions": {"Ga": "0.9977 0.0102 0.9706; 0.1655 0.2468 0.9860; 0.9882 0.0014 0.5060; 0.1564 0.2574 0.4975; 0.9931 0.1696 0.7467; 0.1593 0.4174 0.7614; 0.9940 0.6681 0.2648; 0.1648 0.9229 0.2624; 0.9926 0.4843 0.5115; 0.9811 0.6587 0.7405; 0.1585 0.9294 0.7551; 0.3396 0.1711 0.2660; 0.5120 0.4162 0.2589; 0.5122 0.2519 0.4920; 0.3395 0.4996 0.0011; 0.5085 0.7409 0.9419; 0.5085 0.9275 0.2799; 0.5019 0.9209 0.7540; 0.8254 0.2466 0.9814; 0.6667 0.1594 0.2635; 0.6721 0.0031 0.5080; 0.8321 0.2506 0.5048; 0.6733 0.1595 0.7473; 0.8280 0.4121 0.7505; 0.6601 0.5014 0.9955; 0.8268 0.9209 0.2676; 0.6856 0.4911 0.5045; 0.8343 0.7533 0.5033; 0.6798 0.6592 0.7517; 0.8357 0.9198 0.7481", "Ta": "0.0011 0.1528 0.2428; 0.1561 0.7519 0.4945; 0.3291 0.1657 0.7354; 0.3353 0.6738 0.2597; 0.3173 0.6687 0.7590; 0.6738 0.6697 0.2543", "Ca": "0.1630 0.4132 0.2319; 0.9952 0.5009 0.9818; 0.1621 0.7627 0.0110; 0.3355 0.0075 0.0135; 0.5016 0.2538 0.0064; 0.3298 0.0088 0.4842; 0.5069 0.4161 0.7530; 0.3289 0.4784 0.4954; 0.5169 0.7442 0.5100; 0.6717 0.9970 0.0035; 0.8324 0.4119 0.2449; 0.8497 0.7514 0.9961", "N": "0.9974 0.9902 0.1954; 0.1663 0.2142 0.1720; 0.9988 0.1592 0.4304; 0.1342 0.4068 0.4395; 0.9991 0.0078 0.6837; 0.1598 0.2515 0.6851; 0.9986 0.1776 0.9303; 0.1889 0.4059 0.9433; 0.9947 0.5311 0.1860; 0.1686 0.7566 0.2294; 0.9950 0.6633 0.4554; 0.1337 0.9080 0.4415; 0.9964 0.4917 0.6963; 0.1699 0.7652 0.6748; 0.0223 0.6721 0.9005; 0.1553 0.9381 0.9276; 0.3347 0.0014 0.2392; 0.5063 0.2491 0.2191; 0.3300 0.2046 0.4418; 0.5337 0.4120 0.4386; 0.3311 0.9996 0.7027; 0.5006 0.2255 0.6763; 0.3196 0.1786 0.9073; 0.4979 0.4352 0.9582; 0.3549 0.5173 0.2033; 0.5029 0.7566 0.2329; 0.3173 0.6720 0.4385; 0.5224 0.9244 0.4535; 0.3061 0.5156 0.7052; 0.4919 0.7347 0.7209; 0.3400 0.6592 0.9396; 0.4953 0.8983 0.9273; 0.6668 0.9997 0.2174; 0.8392 0.2175 0.1766; 0.6770 0.1656 0.4462; 0.8380 0.4075 0.4562; 0.6686 0.9955 0.6900; 0.8339 0.2470 0.6856; 0.6762 0.1712 0.9187; 0.8045 0.4059 0.9318; 0.6524 0.5185 0.1842; 0.8331 0.7598 0.2164; 0.6986 0.6497 0.4290; 0.8338 0.9168 0.4495; 0.6901 0.5101 0.6805; 0.8278 0.7543 0.6830; 0.6664 0.6562 0.9302; 0.8522 0.9274 0.9195"}}, "notes_on_the_results": {"doubts": ["In r²SCAN, the rock salt phase distorted past our own limit of 0.40 Å rms. It ended 0.42 Å rms from that lattice's sites."]}, "run_times": ["one phase's search with PET-MAD, and its r²SCAN+rVV10 relaxations in our DFT code, 6 runs (96 atoms): 116 to 618 s each on 8 vCPUs (AMD EPYC, Intel Xeon).", "one route's r²SCAN+rVV10 relaxations and elastic bands in our DFT code, with starts and steps from PET-MAD (96 atoms): 1,959 s on 8 vCPUs (Intel Xeon).", "r²SCAN+rVV10 single points in our DFT code, with a search for lower electronic states and Bader charges (96 atoms): 908 s on 8 vCPUs (AMD EPYC).", "the phases, bands and saddle relaxed again in r²SCAN, in our DFT code, with steps from PET-MAD (96 atoms): 709 s on 8 vCPUs (AMD EPYC).", "r²SCAN single points in our DFT code, with a search for lower electronic states (96 atoms): 721 s on 8 vCPUs (Intel Xeon).", "the phases, bands and saddle relaxed again in PBEsol, in our DFT code, with steps from PET-MAD (96 atoms): 718 s on 8 vCPUs (Intel Xeon).", "PBEsol single points in our DFT code, with a search for lower electronic states (96 atoms): 555 s on 8 vCPUs (Intel Xeon).", "the phases, bands and saddle relaxed again in LDA, in our DFT code, with steps from PET-MAD (96 atoms): 1,036 s on 8 vCPUs (AMD EPYC).", "LDA single points in our DFT code, with a search for lower electronic states (96 atoms): 371 s on 8 vCPUs (Intel Xeon).", "HSE06 single points in our DFT code, with a search for lower electronic states (96 atoms): 2,342 s on 16 vCPUs (AMD EPYC)."]}